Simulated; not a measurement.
{"formula": "Ti12NiAl3", "space_group": "P4/mmm", "property": "orbital make-up of the electronic states", "method": {"name": "r²SCAN, with Löwdin's projections of the states", "program": "our DFT code", "known_error": "In our tests on 61 crystals, our DFT code and VASP agreed within 0.05 eV on a centre and 1 point on a share nine times in ten, but another choice of orbitals often changes a share by 10 to 60% of itself, and typically moves a centre by 0.1 eV, or by 0.3 for an early metal's d and 0.7 for a metal's p."}, "notes": ["Our DFT code projects the states on free atoms' orbitals, made orthogonal by Löwdin's method, and our own script averages over energy, so counts and shares are approximate.", "A shell's centre is the mean energy of the middle 80% of its filled states, over all its element's atoms, and its marks are the means around their 10% and 90% points. Its count includes its share of the bonds, so a formally empty shell has one too.", "Energies are from the Fermi level, and states are counted down to −12 eV, or −17 for Ti 3d and Al 3p. A shell may have gaps between its marks, so its centre is a mean and needn't be a level. Weight in a distant band can pull a mark far out, and the centre too.", "Densities of states are of both spins, and are converged to about 5%, except beside narrow peaks and in dips. Those at the Fermi level are averaged over about 0.1 eV, so beside a steep edge they take in its tail.", "The rest of the states lies in shells that aren't named, such as most elements' outer s, or in no orbital, as between the atoms. Most metals' empty p shells aren't projected on, so their neighbours' counts and shares take in part of that weight."], "caution": "The crystal's structure or ground state is in some doubt; see the notes after the results.", "values": {"filled_shells": {"Ti 3d": {"electrons_per_atom": 3.0, "centre_eV": -1.29, "lower_mark_eV": -3.1, "upper_mark_eV": -0.2}, "Ni 3d": {"electrons_per_atom": 8.8, "centre_eV": -1.92, "lower_mark_eV": -2.6, "upper_mark_eV": -0.7}, "Al 3p": {"electrons_per_atom": 2.7, "centre_eV": -2.44, "lower_mark_eV": -4.4, "upper_mark_eV": -1.0}}, "states_at_the_fermi_level_per_eV_per_atom": 1.02, "mean_states_per_eV_per_atom_in_ranges_from_the_fermi_level": {"−1.5 to 0 eV": 1.14, "−0.3 to 0 eV": 1.15, "0 to 0.3 eV": 0.89, "0 to 1.5 eV": 1.01}, "shares_at_the_fermi_level_percent": {"Ti 3d": 83, "Ni 3d": 4, "Al 3p": 3, "the rest": 11}, "states_at_the_fermi_level_per_eV_per_atom_of_its_element": {"Ti 3d": 1.13, "Ni 3d": 0.6, "Al 3p": 0.14}}, "structure": {"cell": {"a": 4.02, "c": 16.074}, "sites": [["Ti", "1a", 0, 0, 0], ["Ti", "1b", 0, 0, 0.5], ["Ti", "2g", 0, 0, 0.2437], ["Ti", "4i", 0, 0.5, 0.1189], ["Ti", "4i", 0, 0.5, 0.3736], ["Ni", "1c", 0.5, 0.5, 0], ["Al", "1d", 0.5, 0.5, 0.5], ["Al", "2h", 0.5, 0.5, 0.2446]], "relaxed_in": "r²SCAN", "starting_structure": "a calculated one from the Alexandria database"}, "ground_state": {"method": "r²SCAN", "program": "our DFT code", "energy_above_hull_meV_per_atom": 61, "magnetic_order": "antiferromagnetic"}, "notes_on_the_results": {"notes": ["Within 1.5 eV of the Fermi level the density of states, per eV and atom and averaged over about 0.1 eV, is highest (1.68) at the lower end of that range. Within 1.5 eV of the Fermi level it is lowest (0.47) at +1.40 eV.", "The remaining notes are on the crystal's structure and ground state.", "DFT often gives a metal weak moments that the real one lacks, so this one's may not be real."]}, "run_times": {"this_property": ["Our DFT code, r²SCAN single point with density of states (32 atoms, 135 k-points, 512-point k-mesh for the density of states, spin-polarised): 5.5 min on 16 vCPUs (AMD EPYC)."]}}